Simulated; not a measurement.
{"formula": "Na3B5O8S", "space_group": "P2_1/c", "property": "relaxed structure and formation energy", "method": {"name": "r²SCAN", "program": "dft", "known_error": "On oxides and halides in our tests, it missed measured formation enthalpies by 0.07 eV per atom and volumes by 1% on average. Its competing phases and elements may have used any of our builds. Put on one zero, their energies agreed within 0.13 meV per atom in nine of ten, but about one magnetic run in fifty ended in another state."}, "notes": ["A learned potential took the relaxation's first steps, and DFT finished it. No distortion of lower symmetry was looked for, except any that an order of spins or orbitals brings, so the crystal may be unstable against one.", "The hull is built from a list of measured and predicted phases of these elements, in the same method. Most of those were relaxed by a learned potential and then loosely by DFT, which in a few left the potential's cell as it was.", "A label such as Na1 counts that element's sites, in the structure's order.", "Our list of phases has no other structure of this formula, so none was compared.", "The gap in r²SCAN is typically 20 to 30% too narrow, by our tests."], "structure": {"cell": {"a": 11.411, "b": 6.258, "c": 10.939, "beta": 93.94}, "sites": [["Na", "4e", 0.02, 0.2191, 0.3896], ["Na", "4e", 0.2134, 0.0778, 0.1458], ["Na", "4e", 0.4744, 0.1941, 0.1969], ["B", "4e", 0.1404, 0.6171, 0.3171], ["B", "4e", 0.2993, 0.5956, 0.1733], ["B", "4e", 0.3132, 0.1154, 0.8731], ["B", "4e", 0.3253, 0.0097, 0.4554], ["B", "4e", 0.38, 0.6575, 0.5226], ["O", "4e", 0.1868, 0.6808, 0.2104], ["O", "4e", 0.1906, 0.0473, 0.8856], ["O", "4e", 0.2788, 0.0454, 0.5642], ["O", "4e", 0.3212, 0.1507, 0.3605], ["O", "4e", 0.3636, 0.0239, 0.7678], ["O", "4e", 0.3694, 0.7107, 0.6419], ["O", "4e", 0.3799, 0.0528, 0.9905], ["O", "4e", 0.3812, 0.6838, 0.9344], ["S", "4e", 0.0105, 0.7462, 0.8657]], "relaxed_in": "r²SCAN", "before_relaxation": {"source": "a measured one from the Crystallography Open Database", "space_group": "P2_1/c", "cell": {"a": 11.39, "b": 6.249, "c": 10.934, "beta": 93.94}, "sites": [["Na", "4e", 0.0216, 0.2173, 0.3913], ["Na", "4e", 0.2118, 0.0777, 0.1466], ["Na", "4e", 0.4738, 0.1924, 0.1972], ["B", "4e", 0.1405, 0.6181, 0.3174], ["B", "4e", 0.299, 0.5952, 0.1724], ["B", "4e", 0.313, 0.1143, 0.8733], ["B", "4e", 0.3258, 0.0105, 0.4551], ["B", "4e", 0.3796, 0.658, 0.5224], ["O", "4e", 0.1864, 0.6804, 0.2095], ["O", "4e", 0.1906, 0.0461, 0.8853], ["O", "4e", 0.2784, 0.0454, 0.5636], ["O", "4e", 0.3208, 0.1512, 0.3597], ["O", "4e", 0.3635, 0.0235, 0.7669], ["O", "4e", 0.3693, 0.7103, 0.6409], ["O", "4e", 0.3805, 0.0527, 0.9892], ["O", "4e", 0.382, 0.6826, 0.9341], ["S", "4e", 0.0105, 0.7452, 0.8648]]}}, "values": {"formation_energy_eV_per_atom": -2.35, "energy_above_hull_meV_per_atom": 3, "cohesive_energy_eV_per_atom": 5.87, "band_gap_eV": 4.49, "gap_is_direct": false, "least_direct_gap_eV": 4.57, "density_g_per_cm3": 2.41, "volume_Å3_per_atom": 11.46, "magnetic_order": "none", "dimensions_of_bonding": 3, "is_polar": false, "nearest_neighbours_Å": {"B–O": 1.35, "B–S": 1.82, "Na–O": 2.31}, "neighbours": {"Na1": "2 O at 2.44 and 2.54 Å and 3 S (1 at 2.73, 1 at 2.80 and 1 at 2.92 Å) [1 more S at 3.36 Å]", "Na2": "6 O at 2.54 to 2.85 Å and 1 S at 2.78 Å [1 more O at 3.26 Å]", "Na3": "7 O at 2.31 to 2.85 Å [2 more O at 3.05 to 3.13 Å]", "B1": "2 O at 1.37 Å (121° apart) and 1 S at 1.82 Å", "B2 and B3": "4 O at 1.44 to 1.51 Å", "B4 and B5": "3 O at 1.35 to 1.39 Å", "O1, O4 and O7": "2 B at 1.36 to 1.50 Å (118 to 125° apart) and 2 Na at 2.54 to 2.64 Å", "O2": "2 B at 1.37 and 1.48 Å (122° apart) and 2 Na at 2.44 and 2.85 Å", "O3 and O8": "2 B at 1.35 to 1.49 Å (119 to 124° apart) and 1 Na at 2.39 to 2.65 Å", "O5": "2 B at 1.44 Å (125° apart) and 2 Na at 2.31 and 2.33 Å", "O6": "2 B at 1.36 and 1.51 Å (120° apart) and 3 Na (1 at 2.49, 1 at 2.54 and 1 at 2.85 Å)", "S": "1 B at 1.82 Å and 4 Na at 2.73 to 2.92 Å"}, "shortest_distances_of_other_pairs_Å": {"Na–B": 2.82, "Na–Na": 3.08}, "lowest_mixture_of_other_formulas": [{"formula": "Na3B7O12", "space_group": "P-1", "share_of_atoms": 0.863, "formation_energy_eV_per_atom": -2.548, "structure_is_from": "the Materials Project"}, {"formula": "Na3BS3", "space_group": "C2/c", "share_of_atoms": 0.137, "formation_energy_eV_per_atom": -1.13, "structure_is_from": "the Materials Project"}], "energy_above_that_mixture_meV_per_atom": 3}, "measured": ["Measured at an unlisted temperature: a = 11.390 Å, b = 6.249 Å, c = 10.934 Å and β = 93.94° (Hammerschmidt and Krebs, Journal of Alloys and Compounds, 1992; COD 1511551). The relaxed volume is 0.4% larger. In the measured cell, the relaxed fractional coordinates put every atom within 0.03 Å of its measured place.", "Measured: volume 11.42 Å³/atom (diffraction)."], "notes_on_the_results": {"notes": ["Through its 2 O and 3 S, Na1 shares edges with 2 Na and 1 B, and corners with 7 Na (Na–O/S–Na 83 to 166°) and 5 B. Through its 6 O and 1 S, Na2 shares a face with 1 Na, edges with 1 Na and 3 B, and corners with 4 Na and 7 B. Through its 7 O, Na3 shares a face with 1 Na, edges with 2 Na and 3 B, and corners with 1 Na and 8 B. Through its 2 to 4 O and 0 to 1 S, each B shares edges with 0 to 2 Na, and corners with 2 to 6 Na and 2 to 4 B (B–O–B 118 to 125°).", "The formation energy is relative to bcc Na, α-rhombohedral B, O₂ molecules and orthorhombic S₈.", "The relaxed crystal is itself among the listed phases, one from the Materials Project, and the Materials Project or the COD lists a sample in its space group.", "No moments survive from a start with parallel spins.", "The band gap is indirect, from a point near k = (0.06, 0.46, 0.06) to Γ. The least direct gap lies at Γ. Here k is in the reciprocal axes of the conventional cell."]}, "run_times": {"relaxation_and_ground_state": ["The learned potential PET-MAD, first guess at the structure, which DFT may not use (68 atoms): 17 s on 4 vCPUs (Intel Xeon).", "r²SCAN single point, 2 runs (68 atoms): 21 s (16 k-points, spin-polarised) and 22 s (54 k-points) on 16 vCPUs (AMD EPYC).", "r²SCAN relaxation (68 atoms, 16 k-points, 7 steps): 25 s on 16 vCPUs (AMD EPYC).", "r²SCAN single point with band energies, 3 runs (68 atoms, 16 k-points): from 14 s (bands at 9 k-points) to 38 s (bands at 59 k-points) on 16 vCPUs (AMD EPYC), summing to 67 s.", "Together these used 37 vCPU-minutes."]}}